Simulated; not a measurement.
{"formula": "Cs2Pb(SeO3)2", "space_group": "R-3m", "property": "refractive index and optical absorption", "method": {"name": "r²SCAN by independent particles, moved to HSE06's gap, without excitons, local fields, phonons or spin–orbit coupling", "program": "dft", "known_error": "In our tests on 54 crystals with direct gaps over 1.2 eV, it missed the refractive index measured below the gap by 3% on average, while Abbe numbers were about a quarter too high, and absorption near the edge was often only half the measured."}, "notes": ["Local fields, which are strong in a molecule or a molecular ion, would lower the index most along its bonds, and can halve the birefringence. If p, d or f levels of Pb form a band edge, spin–orbit coupling mixes them, which can shrink the spread between polarisations.", "The onsets share the error of HSE06's gap. In our tests on 56 compounds of Tl, Pb or Bi, HSE06 without spin–orbit coupling missed the measured gap by 0.5 eV on average, and was usually too wide.", "Coordinates of k are in the reciprocal axes of the conventional cell.", "The remaining notes are on the crystal's structure and ground state.", "The gap in r²SCAN is typically 20 to 30% too narrow, by our tests.", "With spin–orbit coupling a gap in r²SCAN is usually too narrow, so it needn't be nearer the real one than the gap without."], "caution": "Some of these results are doubtful; see the notes after them.", "structure": {"cell": {"a": 6.082, "c": 21.251}, "sites": [["Cs", "6c", 0, 0, 0.1995], ["Pb", "3a", 0, 0, 0], ["Se", "6c", 0, 0, 0.3781], ["O", "18h", 0.1468, 0.8532, 0.5885]], "relaxed_in": "r²SCAN", "starting_structure": "a calculated one, made by putting other elements into a structure from the Materials Project or the Crystallography Open Database and relaxing it with the learned potential PET-OMat"}, "values": {"refractive_index_at_long_wavelengths": 1.85, "electronic_permittivity": 3.41, "refractive_index_at_589_nm": 1.89, "refractive_index_at_589_nm_by_polarisation": {"across c": 1.93, "along c": 1.8}, "birefringence_at_long_wavelengths": 0.115, "birefringence_at_589_nm": 0.125, "abbe_number": 31, "onset_of_direct_absorption_at_1_per_μm_eV": 4.8, "onset_above_band_gap_eV": 0.51, "onset_of_direct_absorption_at_10_per_μm_eV": 5.21, "direct_absorption_at_589_nm_per_μm": 0, "efficiency_of_an_ideal_solar_cell_0.5_μm_thick_by_direct_absorption_percent": 0.0}, "ground_state": {"method": "r²SCAN", "program": "dft", "energy_above_hull_meV_per_atom": 0, "magnetic_order": "none"}, "notes_on_the_results": {"notes": ["Every transition is moved up by 0.83 eV, which makes the least direct gap 4.68 eV, as in HSE06. The band gap in HSE06 is 4.29 eV, and without phonons nothing is absorbed between the two.", "The transition across r²SCAN's least direct gap, at the zone-boundary point k = (0, 0, 1.5), is allowed: its Kane energy 2|p|²/m is 1.06 eV, as a mean over polarisations (0.00 across c and 3.2 along c).", "Some polarisation reaches 1 per μm at 4.69 eV, and at 5.10 eV all of them do, a spread of 0.41 eV. By axis, it is first reached at 5.10 eV across c and 4.69 eV along c.", "Up to 12 eV, the mean ε₂, smoothed by 0.1 eV, has peaks of 2.2 at 5.4 eV, 4.3 at 7.0 eV, 4.2 at 7.4 eV and 3.0 at 10.3 eV.", "Spin–orbit coupling, which is left out, narrows the least direct gap by 0.32 eV, and may move the onsets by as much."]}, "run_times": {"this_property": ["HSE06 single point with band energies (11 atoms, 25 k-points, bands at 4 k-points): 10 s on 16 vCPUs (AMD EPYC).", "r²SCAN single point with independent-particle optics (11 atoms, 108 k-points, 94 bands, k·p interpolation between the k-points): 42 s on 4 vCPUs (Intel Xeon).", "r²SCAN single point with independent-particle optics (11 atoms, 108 k-points, 1 k-point for the optics, 24 empty bands): 17 s on 4 vCPUs (Intel Xeon).", "Together these used 6.6 vCPU-minutes."]}}